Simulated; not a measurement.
{"formula": "BaU4O10", "space_group": "I4/mmm", "property": "magnetic ground state among collinear orders", "method": {"name": "r²SCAN+U (U = 1 eV on uranium)", "program": "dft", "known_error": "On oxides and halides of Ce and uranium we have tested it on only two measured magnets, which are too few to give its error. Its competing phases and elements may have used any of our builds. Put on one zero, their energies agreed within 0.13 meV per atom in nine of ten, but about one magnetic run in fifty ended in another state."}, "notes": ["The moments are spins alone, and a site's is that within a sphere whose radius is about 0.4 of its atom's shortest bond.", "A label such as U1 counts that element's sites, in the structure's order.", "The values with spin–orbit coupling rest on a further run, with no atom moved and the spins started along c. All the others leave it out. A small change in an actinide's spin doesn't show that the coupling matters little.", "The polarisation is averaged over about 0.1 eV.", "The moments on uranium are the spins alone, without the orbital moment, which opposes the spin and is usually as large or larger. The real moments on uranium, and their order, may be quite different, or they may vanish."], "caution": "Some of these results are doubtful; see the notes after them.", "values": {"magnetic_order": "ferromagnetic", "kind_of_order_is_decided_in_this_method": false, "net_moment_μB_per_formula_unit": 6.0, "magnetisation_T": 0.33, "site_moments_μB": {"U1": 1.58, "U2": 1.06, "O1": -0.03, "O2": -0.04}, "spin_polarisation_at_fermi_level_percent": 100, "whole_band_gap_of_the_insulating_spin_eV": 2.48, "with_spin_orbit": {"sizes_of_spin_moments_μB": {"U": {"from": 0.93, "to": 1.47}}, "net_spin_moment_μB_per_formula_unit": 5.51}, "without_it_on_the_same_k_points": {"sizes_of_spin_moments_μB": {"U": {"from": 1.06, "to": 1.58}}, "net_spin_moment_μB_per_formula_unit": 6.0}, "list_of_orders": [{"order": "spins opposed in none of the U1–U1 pairs at 3.84 Å, none at 3.88 Å, none of the U1–U2 pairs at 3.90 Å and all of the U2–U2 pairs at 5.91 Å", "energy_meV_per_magnetic_atom": -0.3}, {"order": "parallel spins", "energy_meV_per_magnetic_atom": 0}, {"order": "spins opposed in none of the U1–U1 pairs at 3.84 Å, all at 3.88 Å, none of the U1–U2 pairs at 3.90 Å and all of the U2–U2 pairs at 5.91 Å", "energy_meV_per_magnetic_atom": 7.0}, {"order": "spins opposed in all of the U1–U1 pairs at 3.84 Å, half at 3.88 Å, half of the U1–U2 pairs at 3.90 Å and none of the U2–U2 pairs at 5.91 Å", "energy_meV_per_magnetic_atom": 22}]}, "structure": {"cell": {"a": 3.839, "c": 28.591}, "sites": [["Ba", "2a", 0, 0, 0], ["U", "4e", 0, 0, 0.2015], ["U", "4e", 0, 0, 0.3966], ["O", "4d", 0, 0.5, 0.25], ["O", "8g", 0, 0.5, 0.0652], ["O", "8g", 0, 0.5, 0.1555]], "relaxed_in": "r²SCAN+U (U = 1 eV on uranium)", "starting_structure": "a calculated one from the Alexandria database"}, "ground_state": {"method": "r²SCAN+U", "program": "dft", "energy_above_hull_meV_per_atom": 91}, "notes_on_the_results": {"notes": ["By their coarse meshes of k-points, the list's energies can be several meV off.", "The magnetic order is undecided, since a further order might lie lower by a rougher run, and the search that included it couldn't be completed. The values are for the lowest of the others.", "This is the lowest state found from 19 collinear starts. The list's distances and energies, per U, are from rougher runs with fewer k-points, on the structure relaxed from parallel spins. With the full k-points, and relaxed only where that promised a gain, the best other state lies 0.6 meV per U higher. The list leaves out further states, from +7.6 up.", "The electrons with a U may settle in several states, and this is the lowest that a search found in this cell. The orbitals with a U have less symmetry than the starting structure, and the atoms were free to follow.", "It is a half-metal, with its gap in the minority spin.", "The crystal comes out as a metal with its U, which suits insulators: a U favours moments, and an order of charges or orbitals that would open a gap can be missed."]}}